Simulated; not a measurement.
{"series": "Responses to fields and strains: AlN with 16 Sc on cation sites, in a cell of 48 formula units, stress-free", "what_changes": "the dopants' arrangement", "about": "These values are gathered from the members' own records, and the series may have further members that aren't given here. A pair of members is compared in the methods that have both. The methods disagree on it if two put it in opposite orders, each by more than any stated margin, and it's otherwise too close to tell if one is within that margin. Signs are counted likewise. A percentage is null where the mean size is within the margin. Agreement between methods doesn't show that they're right.", "quantities": [{"quantity": "the wurtzite phase's static permittivity along c", "methods_and_checks": ["DFT, for one domain at 0 K, from structures that the learned potential PET-MAD proposed. Each functional has its own relaxations. Against measurements, the static permittivity of stress-free cells in r²SCAN+rVV10 had errors of −35 to +15% (9 values) in AlN and its alloys."], "members": [{"member": "in quasi-random arrangement 1", "r²SCAN+rVV10": 12.93, "r²SCAN": 12.89, "PBEsol": 13.91, "LDA": 13.76, "HSE06": 12.78}, {"member": "in quasi-random arrangement 2", "r²SCAN+rVV10": 12.97, "r²SCAN": 12.93, "PBEsol": 13.96, "LDA": 13.8, "HSE06": 12.81}, {"member": "in quasi-random arrangement 3", "r²SCAN+rVV10": 12.43, "r²SCAN": 12.41, "PBEsol": 13.41, "LDA": 13.22, "HSE06": 12.27}, {"member": "in quasi-random arrangement 4", "r²SCAN+rVV10": 12.92, "r²SCAN": 12.87, "PBEsol": 13.87, "LDA": 13.71, "HSE06": 12.76}, {"member": "filling adjacent basal planes in turn", "r²SCAN+rVV10": 10.97, "r²SCAN": 11.01, "PBEsol": 11.89, "LDA": 11.65, "HSE06": 10.82}, {"member": "confined to every second basal plane", "r²SCAN+rVV10": 11.42, "r²SCAN": 11.44, "PBEsol": 12.36, "LDA": 12.14, "HSE06": 11.28}, {"member": "filling whole columns along c", "r²SCAN+rVV10": 12.58, "r²SCAN": 12.58, "PBEsol": 13.44, "LDA": 13.23, "HSE06": 12.42}], "agreement": {"margin": 0.05, "all methods": {"on_each_member's_sign": {"agree": 7, "disagree": 0}, "on_each_pair's_order": {"agree": 17, "disagree": 0, "too_close_to_tell": 4}}, "r²SCAN against r²SCAN+rVV10": {"on_each_member's_sign": {"agree": 7, "disagree": 0}, "on_each_pair's_order": {"agree": 18, "disagree": 0, "too_close_to_tell": 3}, "mean_difference": -0.0129, "mean_absolute_difference_as_percent_of_the_mean_size": 0.2, "mean_absolute_difference_in_changes_between_members_as_percent_of_their_mean_size": 4.5}, "PBEsol against r²SCAN+rVV10": {"on_each_member's_sign": {"agree": 7, "disagree": 0}, "on_each_pair's_order": {"agree": 17, "disagree": 0, "too_close_to_tell": 4}, "mean_difference": 0.946, "mean_absolute_difference_as_percent_of_the_mean_size": 7.7, "mean_absolute_difference_in_changes_between_members_as_percent_of_their_mean_size": 5.8}, "LDA against r²SCAN+rVV10": {"on_each_member's_sign": {"agree": 7, "disagree": 0}, "on_each_pair's_order": {"agree": 17, "disagree": 0, "too_close_to_tell": 4}, "mean_difference": 0.756, "mean_absolute_difference_as_percent_of_the_mean_size": 6.1, "mean_absolute_difference_in_changes_between_members_as_percent_of_their_mean_size": 9.6}, "HSE06 against r²SCAN+rVV10": {"on_each_member's_sign": {"agree": 7, "disagree": 0}, "on_each_pair's_order": {"agree": 18, "disagree": 0, "too_close_to_tell": 3}, "mean_difference": -0.154, "mean_absolute_difference_as_percent_of_the_mean_size": 1.3, "mean_absolute_difference_in_changes_between_members_as_percent_of_their_mean_size": 0.9}}}, {"quantity": "the wurtzite phase's e33, in C/m²", "methods_and_checks": ["DFT, for one domain at 0 K, from structures that the learned potential PET-MAD proposed. Each functional has its own relaxations. Against measurements, the constants e of stress-free cells in r²SCAN+rVV10 had errors of −13 to +24% (14 values) in AlN and its alloys."], "members": [{"member": "in quasi-random arrangement 1", "r²SCAN+rVV10": 2.52, "r²SCAN": 2.41, "PBEsol": 2.69, "LDA": 2.85, "HSE06": 2.53}, {"member": "in quasi-random arrangement 2", "r²SCAN+rVV10": 2.55, "r²SCAN": 2.45, "PBEsol": 2.71, "LDA": 2.87, "HSE06": 2.56}, {"member": "in quasi-random arrangement 3", "r²SCAN+rVV10": 2.37, "r²SCAN": 2.26, "PBEsol": 2.53, "LDA": 2.69, "HSE06": 2.37}, {"member": "in quasi-random arrangement 4", "r²SCAN+rVV10": 2.55, "r²SCAN": 2.43, "PBEsol": 2.69, "LDA": 2.86, "HSE06": 2.55}, {"member": "filling adjacent basal planes in turn", "r²SCAN+rVV10": 1.61, "r²SCAN": 1.55, "PBEsol": 1.73, "LDA": 1.82, "HSE06": 1.62}, {"member": "confined to every second basal plane", "r²SCAN+rVV10": 1.95, "r²SCAN": 1.88, "PBEsol": 2.1, "LDA": 2.21, "HSE06": 1.97}, {"member": "filling whole columns along c", "r²SCAN+rVV10": 2.41, "r²SCAN": 2.31, "PBEsol": 2.53, "LDA": 2.67, "HSE06": 2.42}], "agreement": {"margin": 0.015, "all methods": {"on_each_member's_sign": {"agree": 7, "disagree": 0}, "on_each_pair's_order": {"agree": 18, "disagree": 1, "too_close_to_tell": 2}}, "r²SCAN against r²SCAN+rVV10": {"on_each_member's_sign": {"agree": 7, "disagree": 0}, "on_each_pair's_order": {"agree": 20, "disagree": 0, "too_close_to_tell": 1}, "mean_difference": -0.0957, "mean_absolute_difference_as_percent_of_the_mean_size": 4.2, "mean_absolute_difference_in_changes_between_members_as_percent_of_their_mean_size": 6.5}, "PBEsol against r²SCAN+rVV10": {"on_each_member's_sign": {"agree": 7, "disagree": 0}, "on_each_pair's_order": {"agree": 18, "disagree": 0, "too_close_to_tell": 3}, "mean_difference": 0.146, "mean_absolute_difference_as_percent_of_the_mean_size": 6.4, "mean_absolute_difference_in_changes_between_members_as_percent_of_their_mean_size": 6.0}, "LDA against r²SCAN+rVV10": {"on_each_member's_sign": {"agree": 7, "disagree": 0}, "on_each_pair's_order": {"agree": 18, "disagree": 1, "too_close_to_tell": 2}, "mean_difference": 0.287, "mean_absolute_difference_as_percent_of_the_mean_size": 12.6, "mean_absolute_difference_in_changes_between_members_as_percent_of_their_mean_size": 12.9}, "HSE06 against r²SCAN+rVV10": {"on_each_member's_sign": {"agree": 7, "disagree": 0}, "on_each_pair's_order": {"agree": 20, "disagree": 0, "too_close_to_tell": 1}, "mean_difference": 0.00857, "mean_absolute_difference_as_percent_of_the_mean_size": 0.4, "mean_absolute_difference_in_changes_between_members_as_percent_of_their_mean_size": 1.9}}}, {"quantity": "the wurtzite phase's d33 with its plane clamped, in pm/V", "methods_and_checks": ["DFT, for one domain at 0 K, from structures that the learned potential PET-MAD proposed. Each functional has its own relaxations. Against measurements, the constants d of stress-free cells in r²SCAN+rVV10 had errors of −22 to +28% (9 values) in AlN and its alloys."], "members": [{"member": "in quasi-random arrangement 1", "r²SCAN+rVV10": 12.06, "r²SCAN": 11.32, "PBEsol": 14.52, "LDA": 15.29, "HSE06": 12.17}, {"member": "in quasi-random arrangement 2", "r²SCAN+rVV10": 12.19, "r²SCAN": 11.49, "PBEsol": 14.59, "LDA": 15.23, "HSE06": 12.31}, {"member": "in quasi-random arrangement 3", "r²SCAN+rVV10": 10.99, "r²SCAN": 10.34, "PBEsol": 13.24, "LDA": 13.83, "HSE06": 11.08}, {"member": "in quasi-random arrangement 4", "r²SCAN+rVV10": 12.35, "r²SCAN": 11.55, "PBEsol": 14.65, "LDA": 15.38, "HSE06": 12.42}, {"member": "filling adjacent basal planes in turn", "r²SCAN+rVV10": 5.95, "r²SCAN": 5.71, "PBEsol": 7.07, "LDA": 7.16, "HSE06": 6.03}, {"member": "confined to every second basal plane", "r²SCAN+rVV10": 8.18, "r²SCAN": 7.77, "PBEsol": 9.82, "LDA": 10.1, "HSE06": 8.34}, {"member": "filling whole columns along c", "r²SCAN+rVV10": 10.64, "r²SCAN": 10.04, "PBEsol": 12.47, "LDA": 12.95, "HSE06": 10.74}], "agreement": {"margin": 0.05, "all methods": {"on_each_member's_sign": {"agree": 7, "disagree": 0}, "on_each_pair's_order": {"agree": 20, "disagree": 1}}, "r²SCAN against r²SCAN+rVV10": {"on_each_member's_sign": {"agree": 7, "disagree": 0}, "on_each_pair's_order": {"agree": 21, "disagree": 0}, "mean_difference": -0.591, "mean_absolute_difference_as_percent_of_the_mean_size": 5.7, "mean_absolute_difference_in_changes_between_members_as_percent_of_their_mean_size": 8.5}, "PBEsol against r²SCAN+rVV10": {"on_each_member's_sign": {"agree": 7, "disagree": 0}, "on_each_pair's_order": {"agree": 21, "disagree": 0}, "mean_difference": 2.0, "mean_absolute_difference_as_percent_of_the_mean_size": 19.3, "mean_absolute_difference_in_changes_between_members_as_percent_of_their_mean_size": 21.0}, "LDA against r²SCAN+rVV10": {"on_each_member's_sign": {"agree": 7, "disagree": 0}, "on_each_pair's_order": {"agree": 20, "disagree": 1}, "mean_difference": 2.51, "mean_absolute_difference_as_percent_of_the_mean_size": 24.3, "mean_absolute_difference_in_changes_between_members_as_percent_of_their_mean_size": 31.5}, "HSE06 against r²SCAN+rVV10": {"on_each_member's_sign": {"agree": 7, "disagree": 0}, "on_each_pair's_order": {"agree": 21, "disagree": 0}, "mean_difference": 0.104, "mean_absolute_difference_as_percent_of_the_mean_size": 1.0, "mean_absolute_difference_in_changes_between_members_as_percent_of_their_mean_size": 1.3}}}, {"quantity": "the wurtzite phase's thickness coupling kt², in %", "methods_and_checks": ["DFT, for one domain at 0 K, from structures that the learned potential PET-MAD proposed. Each functional has its own relaxations. Against measurements, the coupling of stress-free cells in r²SCAN+rVV10 had errors of −4 to +94% (7 values) in AlN and its alloys."], "members": [{"member": "in quasi-random arrangement 1", "r²SCAN+rVV10": 21.0, "r²SCAN": 19.3, "PBEsol": 24.0, "LDA": 26.4, "HSE06": 21.4}, {"member": "in quasi-random arrangement 2", "r²SCAN+rVV10": 21.3, "r²SCAN": 19.7, "PBEsol": 24.3, "LDA": 26.4, "HSE06": 21.7}, {"member": "in quasi-random arrangement 3", "r²SCAN+rVV10": 19.1, "r²SCAN": 17.6, "PBEsol": 22.0, "LDA": 24.1, "HSE06": 19.5}, {"member": "in quasi-random arrangement 4", "r²SCAN+rVV10": 21.6, "r²SCAN": 19.8, "PBEsol": 24.3, "LDA": 26.6, "HSE06": 21.9}, {"member": "filling adjacent basal planes in turn", "r²SCAN+rVV10": 9.0, "r²SCAN": 8.3, "PBEsol": 10.4, "LDA": 11.2, "HSE06": 9.2}, {"member": "confined to every second basal plane", "r²SCAN+rVV10": 13.7, "r²SCAN": 12.6, "PBEsol": 15.8, "LDA": 17.2, "HSE06": 14.1}, {"member": "filling whole columns along c", "r²SCAN+rVV10": 18.7, "r²SCAN": 17.2, "PBEsol": 20.9, "LDA": 22.8, "HSE06": 19.1}], "agreement": {"margin": 0.15, "all methods": {"on_each_member's_sign": {"agree": 7, "disagree": 0}, "on_each_pair's_order": {"agree": 19, "disagree": 0, "too_close_to_tell": 2}}, "r²SCAN against r²SCAN+rVV10": {"on_each_member's_sign": {"agree": 7, "disagree": 0}, "on_each_pair's_order": {"agree": 20, "disagree": 0, "too_close_to_tell": 1}, "mean_difference": -1.41, "mean_absolute_difference_as_percent_of_the_mean_size": 8.0, "mean_absolute_difference_in_changes_between_members_as_percent_of_their_mean_size": 8.3}, "PBEsol against r²SCAN+rVV10": {"on_each_member's_sign": {"agree": 7, "disagree": 0}, "on_each_pair's_order": {"agree": 20, "disagree": 0, "too_close_to_tell": 1}, "mean_difference": 2.47, "mean_absolute_difference_as_percent_of_the_mean_size": 13.9, "mean_absolute_difference_in_changes_between_members_as_percent_of_their_mean_size": 13.2}, "LDA against r²SCAN+rVV10": {"on_each_member's_sign": {"agree": 7, "disagree": 0}, "on_each_pair's_order": {"agree": 20, "disagree": 0, "too_close_to_tell": 1}, "mean_difference": 4.33, "mean_absolute_difference_as_percent_of_the_mean_size": 24.4, "mean_absolute_difference_in_changes_between_members_as_percent_of_their_mean_size": 24.8}, "HSE06 against r²SCAN+rVV10": {"on_each_member's_sign": {"agree": 7, "disagree": 0}, "on_each_pair's_order": {"agree": 21, "disagree": 0}, "mean_difference": 0.357, "mean_absolute_difference_as_percent_of_the_mean_size": 2.0, "mean_absolute_difference_in_changes_between_members_as_percent_of_their_mean_size": 1.4}}}, {"quantity": "the wurtzite phase's C33, in GPa", "methods_and_checks": ["DFT, for one domain at 0 K, from structures that the learned potential PET-MAD proposed. Each functional has its own relaxations. Against measurements, the stiffness of stress-free cells in r²SCAN+rVV10 had errors of −16 to +14% (19 values) in AlN and its alloys."], "members": [{"member": "in quasi-random arrangement 1", "r²SCAN+rVV10": 209.0, "r²SCAN": 213.0, "PBEsol": 185.0, "LDA": 187.0, "HSE06": 208.0}, {"member": "in quasi-random arrangement 2", "r²SCAN+rVV10": 209.0, "r²SCAN": 213.0, "PBEsol": 186.0, "LDA": 189.0, "HSE06": 208.0}, {"member": "in quasi-random arrangement 3", "r²SCAN+rVV10": 215.0, "r²SCAN": 219.0, "PBEsol": 191.0, "LDA": 194.0, "HSE06": 214.0}, {"member": "in quasi-random arrangement 4", "r²SCAN+rVV10": 206.0, "r²SCAN": 211.0, "PBEsol": 184.0, "LDA": 186.0, "HSE06": 205.0}, {"member": "filling adjacent basal planes in turn", "r²SCAN+rVV10": 270.0, "r²SCAN": 271.0, "PBEsol": 245.0, "LDA": 254.0, "HSE06": 269.0}, {"member": "confined to every second basal plane", "r²SCAN+rVV10": 239.0, "r²SCAN": 242.0, "PBEsol": 214.0, "LDA": 219.0, "HSE06": 237.0}, {"member": "filling whole columns along c", "r²SCAN+rVV10": 227.0, "r²SCAN": 230.0, "PBEsol": 203.0, "LDA": 206.0, "HSE06": 225.0}], "agreement": {"margin": 1.5, "all methods": {"on_each_member's_sign": {"agree": 7, "disagree": 0}, "on_each_pair's_order": {"agree": 19, "disagree": 0, "too_close_to_tell": 2}}, "r²SCAN against r²SCAN+rVV10": {"on_each_member's_sign": {"agree": 7, "disagree": 0}, "on_each_pair's_order": {"agree": 20, "disagree": 0, "too_close_to_tell": 1}, "mean_difference": 3.43, "mean_absolute_difference_as_percent_of_the_mean_size": 1.5, "mean_absolute_difference_in_changes_between_members_as_percent_of_their_mean_size": 5.6}, "PBEsol against r²SCAN+rVV10": {"on_each_member's_sign": {"agree": 7, "disagree": 0}, "on_each_pair's_order": {"agree": 19, "disagree": 0, "too_close_to_tell": 2}, "mean_difference": -23.9, "mean_absolute_difference_as_percent_of_the_mean_size": 10.6, "mean_absolute_difference_in_changes_between_members_as_percent_of_their_mean_size": 4.8}, "LDA against r²SCAN+rVV10": {"on_each_member's_sign": {"agree": 7, "disagree": 0}, "on_each_pair's_order": {"agree": 19, "disagree": 0, "too_close_to_tell": 2}, "mean_difference": -20.0, "mean_absolute_difference_as_percent_of_the_mean_size": 8.9, "mean_absolute_difference_in_changes_between_members_as_percent_of_their_mean_size": 7.8}, "HSE06 against r²SCAN+rVV10": {"on_each_member's_sign": {"agree": 7, "disagree": 0}, "on_each_pair's_order": {"agree": 20, "disagree": 0, "too_close_to_tell": 1}, "mean_difference": -1.29, "mean_absolute_difference_as_percent_of_the_mean_size": 0.6, "mean_absolute_difference_in_changes_between_members_as_percent_of_their_mean_size": 1.9}}}]}